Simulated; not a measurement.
{"formula": "ZrPd9Cu2", "space_group": "P4/mmm", "property": "orbital make-up of the electronic states", "method": {"name": "r²SCAN, with Löwdin's projections of the states", "program": "our DFT code", "known_error": "In our tests on 61 crystals, our DFT code and VASP agreed within 0.05 eV on a centre and 1 point on a share nine times in ten, but another choice of orbitals often changes a share by 10 to 60% of itself, and typically moves a centre by 0.1 eV, or by 0.3 for an early metal's d and 0.7 for a metal's p."}, "notes": ["Our DFT code projects the states on free atoms' orbitals, made orthogonal by Löwdin's method, and our own script averages over energy, so counts and shares are approximate.", "A shell's centre is the mean energy of the middle 80% of its filled states, over all its element's atoms, and its marks are the means around their 10% and 90% points. Its count includes its share of the bonds, so a formally empty shell has one too.", "Energies are from the Fermi level, and states are counted down to −12 eV, or −17 for Zr 4d. A shell may have gaps between its marks, so its centre is a mean and needn't be a level. Weight in a distant band can pull a mark far out, and the centre too.", "Densities of states are of both spins, and are converged to about 5%, except beside narrow peaks and in dips. Those at the Fermi level are averaged over about 0.1 eV, so beside a steep edge they take in its tail.", "The rest of the states lies in shells that aren't named, such as most elements' outer s, or in no orbital, as between the atoms. Most metals' empty p shells aren't projected on, so their neighbours' counts and shares take in part of that weight."], "structure": {"cell": {"a": 3.932, "c": 11.508}, "sites": [["Zr", "1a", 0, 0, 0], ["Pd", "1c", 0.5, 0.5, 0], ["Pd", "2e", 0, 0.5, 0.5], ["Pd", "2h", 0.5, 0.5, 0.3368], ["Pd", "4i", 0, 0.5, 0.1735], ["Cu", "2g", 0, 0, 0.3413]], "relaxed_in": "r²SCAN", "starting_structure": "a calculated one from the Alexandria database"}, "values": {"filled_shells": {"Zr 4d": {"electrons_per_atom": 2.7, "centre_eV": -3.25, "lower_mark_eV": -5.1, "upper_mark_eV": -0.9}, "Pd 4d": {"electrons_per_atom": 9.3, "centre_eV": -2.78, "lower_mark_eV": -4.7, "upper_mark_eV": -0.8}, "Cu 3d": {"electrons_per_atom": 9.8, "centre_eV": -2.12, "lower_mark_eV": -3.7, "upper_mark_eV": -0.9}}, "states_at_the_fermi_level_per_eV_per_atom": 0.82, "mean_states_per_eV_per_atom_in_ranges_from_the_fermi_level": {"−1.5 to 0 eV": 1.49, "−0.3 to 0 eV": 0.93, "0 to 0.3 eV": 0.69, "0 to 1.5 eV": 0.33}, "shares_at_the_fermi_level_percent": {"Pd 4d": 80, "Zr 4d": 4, "Cu 3d": 4, "the rest": 12}, "states_at_the_fermi_level_per_eV_per_atom_of_its_element": {"Zr 4d": 0.43, "Pd 4d": 0.88, "Cu 3d": 0.18}}, "ground_state": {"method": "r²SCAN", "program": "our DFT code", "energy_above_hull_meV_per_atom": 39, "magnetic_order": "none"}, "notes_on_the_results": {"notes": ["Within 1.5 eV of the Fermi level the density of states, per eV and atom and averaged over about 0.1 eV, is highest (2.07) at −1.25 eV. Within 1.5 eV of the Fermi level it is lowest (0.13) at +1.35 eV."]}, "run_times": {"this_property": ["Our DFT code, r²SCAN single point with density of states (12 atoms, 243 k-points, 1,734-point k-mesh for the density of states): 27 s on 16 vCPUs (Intel Xeon)."]}}